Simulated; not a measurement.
{"formula": "Cs2SnTe4", "space_group": "Pnma", "property": "Mössbauer parameters", "of": {"nucleus": "119Sn"}, "method": {"name": "r²SCAN+rVV10", "program": "dft", "known_error": "In our tests its isomer shifts missed 27 measured ones by 0.12 mm/s on average, and its splittings were typically a quarter off, and too large for tin(II)."}, "notes": ["The parameters are for atoms at rest. Velocities are for the γ ray of 23.87 keV. The splitting has the sign of eQVzz, for the excited level's tabulated quadrupole moment Q of −132 mb (Stone, IAEA, INDC(NDS)-0833, 2021).", "The isomer shift is against CaSnO₃ or SnO₂, from the density at the nucleus by a straight line that is fitted to the measured shifts of 27 sites. How well it ranks similar crystals hasn't been tested.", "Spin–orbit coupling is left out, which can move the gradients at and beside Sn and Te. In our tests it moved some heavy elements' by next to nothing, and Bi's in Bi₂Se₃ by over half.", "The remaining notes are on the crystal's structure and ground state.", "Without spin–orbit coupling, a narrow gap in r²SCAN+rVV10 of a compound of Sb, Te, Hg or Tl can be too wide as well as too narrow."], "values": {"sites": {"Sn": {"isomer_shift_mm_per_s": 2.0, "quadrupole_splitting_mm_per_s": 0.98, "Vzz_1e21_V_per_m2": -10.9, "asymmetry": 0.73, "Vzz_axis": "along c"}}}, "structure": {"cell": {"a": 12.581, "b": 11.889, "c": 7.771}, "sites": [["Cs", "8d", 0.1434, 0.055, 0.1028], ["Sn", "4c", 0.4372, 0.25, 0.9989], ["Te", "4c", 0.2747, 0.25, 0.7596], ["Te", "4c", 0.3777, 0.25, 0.3372], ["Te", "8d", 0.0732, 0.0695, 0.5897]], "relaxed_in": "r²SCAN+rVV10", "starting_structure": "a calculated one from the Materials Project"}, "ground_state": {"method": "r²SCAN+rVV10", "program": "dft", "energy_above_hull_meV_per_atom": 0, "magnetic_order": "none"}, "notes_on_the_results": {"notes": ["By Löwdin's projections, Sn's valence shell holds 1.41 s and 2.27 p electrons, of which the p orbital along the axis of Vzz holds 0.80 electrons, and the two across it 0.73 each on average. These counts move charge from anions to cations, so they compare only between sites with like neighbours, and to about 0.03 electron. In our tests an imbalance of under 0.2 electron followed the gradient poorly. In a few test crystals an s electron was worth about +3.6 mm/s of shift, and a p electron −0.4."]}, "run_times": {"this_property": ["r²SCAN+rVV10 single point with electric field gradients (28 atoms, 54 k-points): 29 s on 16 vCPUs (AMD EPYC).", "r²SCAN+rVV10 single point (28 atoms, 54 k-points): 55 s on 16 vCPUs (AMD EPYC).", "Together these used 22 vCPU-minutes."]}}